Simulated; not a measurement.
{"formula": "Sb8Se9S3", "space_group": "P-1", "property": "pair of antisites", "of": {"defect": "S and Se on each other's sites", "charge": 0}, "method": {"name": "r²SCAN+rVV10 supercell, relaxed in a fixed cell", "program": "dft", "known_error": "It wasn't checked against measurement; in seven tests a larger cell changed it by up to 0.34 eV, and may change it by more where the two atoms aren't neighbours or leave their sites."}, "notes": ["Two nearby atoms of unlike elements, from among S and Se, were exchanged in a supercell of 80 atoms that repeats every 12.6 Å, and all atoms were relaxed in the fixed cell.", "Only the neutral defect was calculated, though in a crystal with a gap a charged one may cost less.", "An element's sites are numbered in the order in which the structure lists them.", "The values leave out spin–orbit coupling.", "The remaining notes are on the crystal's structure and ground state.", "Without spin–orbit coupling, a narrow gap in r²SCAN+rVV10 of a compound of Sb, Te, Hg or Tl can be too wide as well as too narrow."], "structure": {"cell": {"a": 7.898, "b": 11.54, "c": 12.559, "alpha": 90.37, "beta": 108.2, "gamma": 90.02}, "sites": [["Sb", "2i", 0.0493, 0.0288, 0.3581], ["Sb", "2i", 0.1053, 0.171, 0.9699], ["Sb", "2i", 0.1381, 0.6721, 0.5292], ["Sb", "2i", 0.1985, 0.5413, 0.1464], ["Sb", "2i", 0.3139, 0.4683, 0.8601], ["Sb", "2i", 0.3562, 0.3255, 0.4668], ["Sb", "2i", 0.3852, 0.8298, 0.0282], ["Sb", "2i", 0.4452, 0.9642, 0.6465], ["Se", "2i", 0.0241, 0.306, 0.7915], ["Se", "2i", 0.0596, 0.4459, 0.3689], ["Se", "2i", 0.098, 0.6306, 0.9469], ["Se", "2i", 0.2277, 0.8086, 0.7103], ["Se", "2i", 0.2669, 0.1867, 0.2876], ["Se", "2i", 0.3109, 0.0521, 0.8715], ["Se", "2i", 0.3503, 0.8682, 0.4486], ["Se", "2i", 0.4382, 0.5566, 0.6272], ["Se", "2i", 0.4806, 0.6962, 0.2111], ["S", "2i", 0.1478, 0.1194, 0.5452], ["S", "2i", 0.1834, 0.9383, 0.1169], ["S", "2i", 0.3996, 0.382, 0.0477]], "relaxed_in": "r²SCAN+rVV10", "starting_structure": "an ordered model of a disordered alloy, made by putting other elements into a structure from the Materials Project or the Crystallography Open Database and relaxing it with the learned potential PET-OMat"}, "values": {"energy_to_exchange_two_nearby_atoms_eV": -0.04}, "ground_state": {"method": "r²SCAN+rVV10", "program": "dft", "energy_above_hull_meV_per_atom": 3, "magnetic_order": "none"}, "notes_on_the_results": {"notes": ["The cheapest pair is S2–Se7 (4.04 Å), whose exchange takes −0.04 eV. Since that is below zero, the crystal is lower with some atoms exchanged than in this order.", "The mean distance to the atoms that were nearest to each site goes from 2.53 to 2.67 Å with Se on S2's site (2 Sb) and from 2.60 to 2.46 Å with S on Se7's site (1 Sb).", "The crystal's gap in r²SCAN+rVV10 is 1.15 eV, and the swap leaves no level deep in it, and no free electrons or holes.", "A learned potential (PET-OMat) gave DFT its first guesses, and found no other low minimum by pushing the atoms around this pair, leaving aside any in which it goes back. Also relaxed: S2–Se3 (4.08 Å), 0.01 eV higher; S3–Se7 (6.68 Å), 0.02 eV higher; another S3–Se7 (6.68 Å), 0.02 eV higher; S2–Se4 (5.43 Å), 0.02 eV higher; S3–Se7 (7.65 Å), 0.02 eV higher; S3–Se7 (7.61 Å), 0.02 eV higher; S2–Se4 (5.34 Å), 0.03 eV higher; S2–Se4 (5.30 Å), 0.03 eV higher; S3–Se3 (3.95 Å), 0.03 eV higher; S1–Se3 (6.56 Å), 0.03 eV higher; S1–Se7 (3.96 Å), 0.03 eV higher; S1–Se7 (3.94 Å), 0.03 eV higher; and 31 more. The relaxation kept any symmetry that the pair has, which may be all that stops its atoms from going back."]}, "run_times": {"this_property": ["The learned potential PET-OMat, relaxations of a supercell with an antisite pair (80 atoms, 44 defect positions): 88 s on 16 vCPUs (AMD EPYC).", "r²SCAN+rVV10 relaxation in a fixed cell, 44 runs (80 atoms, 8 k-points): from 87 s (4 steps) to 2.6 min (5 steps) on 16 vCPUs (AMD EPYC), summing to 83 min.", "r²SCAN+rVV10 single point, 129 runs (80 atoms, 8 k-points): from 56 s to 3.4 min (spin-polarised) on 16 vCPUs (AMD EPYC), summing to 4.1 h.", "r²SCAN+rVV10 single point, 2 runs (40 atoms, 16 k-points): 95 s to 1.8 min each on 4 vCPUs (Intel Xeon).", "Together these used 89 vCPU-hours.", "Its runs, timed or not, include those on the perfect crystal."]}}